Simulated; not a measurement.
{"formula": "CoRhTiSe4", "space_group": "Cm", "property": "phonon spectrum", "method": {"name": "harmonic phonons by finite displacements in r²SCAN", "program": "Our DFT code for the forces and phonopy 4.13 for the interpolation, with our own scripts for the force constants and sums", "known_error": "In our tests of r²SCAN, 11 of 136 crystals with a measured structure had an imaginary mode, and in 7 crystals whose lowest mode was at 20i to 73i cm⁻¹, VASP's lay within 9 cm⁻¹ of it."}, "notes": ["The zone's boundary is listed only where a wave doubles the cell.", "A negative frequency is an imaginary one.", "Wavevectors q are in the reciprocal axes of the conventional cell.", "The remaining notes are on the crystal's structure and ground state.", "r²SCAN's large moments can open a gap in a chalcogenide or pnictide of Fe, Co or Ni that is really a metal, as FeSe is, though a real gap may also be over twice as wide.", "r²SCAN can choose the wrong magnetic order, or give one to a crystal that really has none.", "r²SCAN puts the magnetic metals Cr, Fe and Co too low in energy beside many of their compounds, so this crystal's energy above the hull may be too high."], "caution": "Some of these results are doubtful; see the notes after them.", "structure": {"cell": {"a": 13.303, "b": 3.647, "c": 6.089, "beta": 117.6}, "sites": [["Co", "2a", 0, 0, 0], ["Rh", "2a", 0.2838, 0, 0.2926], ["Ti", "2a", 0.7711, 0, 0.6916], ["Se", "2a", 0.1369, 0, 0.4398], ["Se", "2a", 0.3861, 0, 0.0287], ["Se", "2a", 0.667, 0, 0.9903], ["Se", "2a", 0.9167, 0, 0.5502]], "relaxed_in": "r²SCAN", "starting_structure": "a calculated one from the Open Quantum Materials Database"}, "values": {"has_imaginary_modes": null, "highest_frequency_cm-1": 326, "optical_frequencies_at_gamma_cm-1": [79, 95, 118, 135, 142, 157, 160, 168, 185, 205, 205, 215, 216, 227, 239, 241, 271, 321], "frequencies_at_zone_boundary_cm-1": {"q = (1, 0, 0)": [11, 45, 77, 96, 104, 109, 126, 145, 152, 155, 169, 190, 203, 205, 206, 223, 228, 237, 241, 272, 323], "q = (1, 0, 1/2)": [32, 56, 60, 65, 94, 119, 122, 133, 157, 165, 173, 196, 203, 206, 215, 215, 230, 231, 238, 275, 324], "q = (0, 0, 1/2)": [65, 70, 75, 86, 103, 106, 125, 138, 140, 152, 186, 194, 200, 207, 215, 221, 226, 231, 238, 279, 326], "q = (1/2, 1/2, 0)": [70, 103, 110, 115, 120, 124, 140, 149, 161, 173, 178, 181, 199, 202, 215, 216, 225, 228, 239, 282, 297], "q = (1/2, 1/2, 1/2)": [75, 94, 109, 117, 124, 126, 135, 150, 158, 170, 174, 180, 197, 203, 212, 217, 225, 236, 238, 280, 300]}, "dispersion_cm-1": {"(ζ, 0, 0)": {"ζ = 0": [0, 0, 0, 79, 95, 118, 135, 142, 157, 160, 168, 185, 205, 205, 215, 216, 227, 239, 241, 271, 321], "ζ = 1/4*": [-2, 15, 28, 81, 96, 117, 135, 142, 156, 157, 170, 186, 203, 205, 215, 216, 227, 239, 241, 271, 322], "ζ = 1/2*": [5, 31, 53, 87, 99, 114, 133, 142, 154, 154, 172, 190, 199, 205, 213, 220, 229, 238, 241, 271, 322], "ζ = 3/4*": [9, 41, 70, 92, 103, 111, 129, 144, 152, 154, 171, 191, 200, 205, 209, 222, 229, 237, 241, 272, 322], "ζ = 1": [11, 45, 77, 96, 104, 109, 126, 145, 152, 155, 169, 190, 203, 205, 206, 223, 228, 237, 241, 272, 323]}, "(0, ζ, 0)": {"ζ = 0": [0, 0, 0, 79, 95, 118, 135, 142, 157, 160, 168, 185, 205, 205, 215, 216, 227, 239, 241, 271, 321], "ζ = 1/4*": [38, 69, 84, 114, 116, 130, 134, 144, 152, 168, 171, 175, 192, 210, 213, 220, 227, 228, 256, 268, 307], "ζ = 1/2*": [72, 100, 112, 114, 119, 128, 138, 149, 161, 175, 178, 178, 200, 202, 214, 216, 225, 229, 239, 282, 297], "ζ = 3/4*": [65, 79, 93, 105, 115, 120, 133, 149, 160, 161, 174, 183, 197, 201, 214, 222, 225, 233, 257, 264, 308], "ζ = 1": [11, 45, 77, 96, 104, 109, 126, 145, 152, 155, 169, 190, 203, 205, 206, 223, 228, 237, 241, 272, 323]}, "(0, 0, ζ)": {"ζ = 0": [0, 0, 0, 79, 95, 118, 135, 142, 157, 160, 168, 185, 205, 205, 215, 216, 227, 239, 241, 271, 321], "ζ = 1/8*": [21, 22, 37, 79, 95, 117, 135, 137, 156, 158, 171, 188, 205, 205, 213, 216, 228, 237, 241, 272, 322], "ζ = 1/4*": [41, 42, 69, 80, 96, 114, 128, 133, 153, 154, 179, 193, 205, 206, 210, 218, 230, 233, 239, 275, 323], "ζ = 3/8*": [57, 60, 78, 85, 102, 109, 123, 131, 149, 152, 185, 194, 200, 207, 213, 220, 228, 231, 238, 278, 325], "ζ = 1/2": [65, 70, 75, 86, 103, 106, 125, 138, 140, 152, 186, 194, 200, 207, 215, 221, 226, 231, 238, 279, 326]}}, "density_of_states": {"bin_width_cm-1": 20, "percent_of_modes": [0, 1, 3, 5, 6, 10, 9, 9, 10, 8, 13, 12, 4, 4, 1, 3, 1], "percent_imaginary": "<0.1"}, "mean_frequency_cm-1": null, "zero_point_energy_meV_per_atom": null, "vibrational_entropy_J_per_K_mol_atoms": null, "isochoric_heat_capacity_J_per_K_mol_atoms": null}, "ground_state": {"method": "r²SCAN", "program": "our DFT code", "energy_above_hull_meV_per_atom": 12, "magnetic_order": "antiferromagnetic", "kind_of_order_is_decided_in_this_method": false}, "notes_on_the_results": {"notes": ["The force constants are from frozen waves at 6 distinct wavevectors, on a superlattice that is at least 7 Å across. The softest waves were calculated again with more k-points. One more wave was calculated, where the interpolation was imaginary.", "With so small a gap the electrons are smeared by 0.15 eV, as a metal's are, which can put some of them across it.", "The band gap in r²SCAN is too small for Born charges, so the LO–TO splitting is left out near Γ, and the top of each band of modes may be too low. So may the highest frequency, and any gap between the bands may be too wide or not be real.", "It isn't settled whether any mode is imaginary. The lowest calculated mode is 6i cm⁻¹ at q = (2/3, 0, −1/6). That mode's stiffness is within the calculation's noise of zero. It has 58% of its kinetic energy on Se, 18% on Rh and 16% on Co, and moves the atoms mostly along b. Co moves furthest.", "The sums over the modes don't count as values, since they need every mode to be real, which is in doubt. With every imaginary mode taken as a real one of the same size, the sums over the zone give a mean frequency of 173 cm⁻¹, a zero-point energy of 32.2 meV per atom, and at 298 K an entropy of 32.5 and a heat capacity of 23.4 J/(K·mol of atoms). The lowest gap in the spectrum runs from 282 to 297 cm⁻¹.", "The forces are those of its calculated antiferromagnetic order at 0 K.", "The dispersion's lines are in the reciprocal axes of the conventional cell, and run from Γ up to the wave that doubles the primitive cell. A point with * is interpolated, which is least sure for the lowest branches, and can make a real mode imaginary. On a superlattice under 10 Å across, a low mode with * can be off by half or more, as one was in our test of HfVGe. Here the interpolation may well make the lowest modes too soft. Without the LO–TO splitting, its longitudinal modes may be too low at ζ = 0, and any interpolated point is less sure."]}, "run_times": {"this_property": ["Our DFT code, r²SCAN single point, 129 runs (spin-polarised): from 95 s (14 atoms, 384 k-points) to 10 min (28 atoms, 378 k-points) on 16 vCPUs (AMD EPYC), summing to 9.1 h.", "Our DFT code, r²SCAN single point, 14 runs (84 atoms, 72 k-points, spin-polarised): 6.8 to 11 min each on 32 vCPUs (AMD EPYC), summing to 2.2 h.", "phonopy, phonon spectrum and thermal properties from given force constants (7 atoms): 2 s on 4 vCPUs (AMD EPYC).", "phonopy, phonon density of states from given force constants (7 atoms): 2 s on 4 vCPUs (AMD EPYC).", "phonopy, phonon dispersion from given force constants (7 atoms): 2 s on 4 vCPUs (AMD EPYC).", "Together these used 217 vCPU-hours."]}}